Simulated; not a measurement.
{"formula": "InGa4Sb5", "space_group": "R3m", "property": "dielectric response", "method": {"name": "r²SCAN perturbation theory for the field, and r²SCAN+rVV10 finite displacements for the vibrations, at 0 K", "program": "dft", "known_error": "In our tests against measurements, in r²SCAN, electronic permittivities were typically 5% off (81 crystals)."}, "notes": ["The remaining notes are on the crystal's structure and ground state.", "With spin–orbit coupling a gap in r²SCAN+rVV10 is usually too narrow, so it needn't be nearer the real one than the gap without."], "caution": "Some of these results are doubtful; see the notes after them.", "values": {"static_permittivity": null, "electronic_permittivity": null, "ionic_permittivity": null, "refractive_index": null, "principal_refractive_indices": null, "birefringence": null, "reflectance_below_the_gap": null, "electronic_polarisability_Å3_per_formula_unit": null, "static_permittivity_tensor": null, "electronic_permittivity_tensor": null, "born_charges_e": null, "infrared_active_frequencies_cm-1": null, "permittivity_that_each_adds": null, "other_optical_frequencies_cm-1": null, "highest_polar_longitudinal_frequency_cm-1": null}, "structure": {"cell": {"a": 4.373, "c": 53.734}, "sites": [["In", "3a", 0, 0, 0], ["Ga", "3a", 0, 0, 0.1988], ["Ga", "3a", 0, 0, 0.4017], ["Ga", "3a", 0, 0, 0.5973], ["Ga", "3a", 0, 0, 0.8002], ["Sb", "3a", 0, 0, 0.0523], ["Sb", "3a", 0, 0, 0.248], ["Sb", "3a", 0, 0, 0.4509], ["Sb", "3a", 0, 0, 0.6463], ["Sb", "3a", 0, 0, 0.8495]], "relaxed_in": "r²SCAN+rVV10", "starting_structure": "a calculated one from the Materials Project"}, "ground_state": {"method": "r²SCAN+rVV10", "program": "dft", "energy_above_hull_meV_per_atom": 15, "magnetic_order": "none"}, "notes_on_the_results": {"notes": ["The numbers that follow are only as calculated, and are too unsure to count as results. In r²SCAN+rVV10 the least direct gap is only 0.13 eV, under our limit of 0.3 eV, below which the response to a field may not be converged.", "Electronic permittivity ε∞, with the ions held: 16.71 in the plane of a and b and 15.85 along c, with a mean of 16.42. Well below the gap and above the vibrations, the mean gives a refractive index of 4.053, and the birefringence is 0.107, with the lower index for a field along c. The least direct gap is only 0.13 eV in r²SCAN, whose gaps are usually too narrow, so the electronic permittivity and the figures that follow from it may be too large. In our tests r²SCAN's ε∞ was 7% above measurement in GaAs, but 29% in Cu₂O, whose band edge has d states.", "Born charges in e, as means over directions, with their range over an element's sites: In +2.09, Ga +1.74 to +1.87, Sb −2.08 to −1.75.", "Static permittivity, with the ions free and the cell held: 18.1 in the plane of a and b and 17.1 along c, with a mean of 17.8. Of the 1.36 that the ions add to the mean permittivity, 0.71 comes from the vibration at 218 cm⁻¹ (kinetic energy 63% Ga and 37% Sb), 0.19 from that at 224 cm⁻¹ (65% Ga and 35% Sb) and 0.17 from that at 217 cm⁻¹ (65% Ga and 32% Sb). The lowest vibration that adds 0.1 or more is at 193 cm⁻¹ (51% Sb and 49% In), and adds 0.14. The polar vibrations' mean frequency, weighted by what each adds and taken over inverse squares, is 213 cm⁻¹. That leaves out those under 183 cm⁻¹, which together add only 0.05.", "Optical vibrations at Γ, without the longitudinal shift, run from 30 to 226 cm⁻¹, and number 27. The lowest optical vibration's kinetic energy is 54% Sb, 33% In and 13% Ga, and the highest one's 66% Ga and 34% Sb. With the field that a long polar wave brings, the highest frequency in any direction is 230 cm⁻¹.", "Spin–orbit coupling closes the gap in r²SCAN+rVV10, so these values, which leave it out, may be far off.", "The remaining notes are on the crystal's structure and ground state.", "In r²SCAN+rVV10, a gap as narrow as this crystal's is often half the real one, or less."]}, "run_times": {"this_property": ["r²SCAN+rVV10 finite-difference Γ-point phonons with their ground state (10 atoms, 169 k-points): 87 s on 16 vCPUs (AMD EPYC).", "r²SCAN DFPT permittivity and Born charges with their ground state (10 atoms, 169 k-points, 361-point k-mesh for the density and further k-points of its own for the field's response): 4.3 min on 16 vCPUs (AMD EPYC).", "Together these used 93 vCPU-minutes."]}}